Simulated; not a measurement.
{"formula": "Ti3FeAs2", "space_group": "P-4m2", "property": "magnetic moments under pressure", "method": {"name": "r²SCAN, from cells of slightly less and more volume with the shape and atoms relaxed, at 0 K", "program": "dft", "known_error": "In our tests of r²SCAN on three strongly magnetic metals, the net moment's fall with pressure was within 12% of the measured one in two of them, but three times too small in YFe₂, and in 29 crystals whose d ln m/d ln V was 1 or more, another meta-GGA found no magnetic order in half, and typically differed by a factor of two in the rest."}, "notes": ["The remaining notes are on the crystal's structure and ground state.", "r²SCAN puts the magnetic metals Cr, Fe and Co too low in energy beside many of their compounds, so one that has been made can seem unstable, most of all where that element is among its competing phases.", "r²SCAN can give a metal moments that are too large, or that the real one lacks, and can choose the wrong order."], "caution": "The crystal's structure or ground state is in some doubt; see the notes after the results.", "values": {"log_moment_slope_with_log_volume": 1.46, "hydrostatic_bulk_modulus_GPa": 144}, "structure": {"cell": {"a": 3.638, "c": 6.848}, "sites": [["Ti", "1a", 0, 0, 0], ["Ti", "2g", 0, 0.5, 0.3536], ["Fe", "1b", 0.5, 0.5, 0], ["As", "2g", 0, 0.5, 0.7315]], "relaxed_in": "r²SCAN", "starting_structure": "a calculated one, made by putting other elements into a structure from the Materials Project or the Crystallography Open Database and relaxing it with the learned potential PET-OMat"}, "ground_state": {"method": "r²SCAN", "program": "dft", "energy_above_hull_meV_per_atom": 45, "magnetic_order": "antiferromagnetic"}, "notes_on_the_results": {"notes": ["With 2% less and more volume (steps of 0.02 in ln V), and the shape and atoms relaxed, in the same magnetic order, the pressure changes by +2.99 and −2.75 GPa, which is a bulk modulus of 144 GPa. Each 1% of volume changes a by 0.34% and c by 0.32%.", "The integral of the spin density's size, which is 0.50 μB per atom, changes by −3.01% when squeezed and by +2.85% when stretched, so d ln m/d ln V is 1.46.", "The remaining notes are on the crystal's structure and ground state.", "In its magnetic order, a distortion strains the crystal by up to 1.4%, which is averaged out in the structure that is given."]}, "run_times": {"this_property": ["r²SCAN relaxation in a fixed cell, 8 runs (12 atoms, 500 k-points, spin-polarised): from 28 s (1 step) to 77 s (3 steps) on 16 vCPUs, summing to 7.2 min."]}}